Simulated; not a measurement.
{"formula": "C20H22N4O6S2", "space_group": "P-1", "property": "orbital make-up of the electronic states", "method": {"name": "r²SCAN+rVV10, with Löwdin's projections of the states", "program": "our DFT code", "known_error": "In our tests on 61 crystals, our DFT code and VASP agreed within 0.05 eV on a centre and 1 point on a share nine times in ten, but another choice of orbitals often changes a share by 10 to 60% of itself, and typically moves a centre by 0.1 eV, or by 0.3 for an early metal's d and 0.7 for a metal's p."}, "notes": ["Our DFT code projects the states on free atoms' orbitals, made orthogonal by Löwdin's method, and our own script averages over energy, so counts and shares are approximate.", "A shell's centre is the mean energy of the middle 80% of its filled states, over all its element's atoms, and its marks are the means around their 10% and 90% points. Its count includes its share of the bonds, so a formally empty shell has one too.", "What a shell has below the lowest energy that is counted, as in the 2s bands of N, O and F, is left out, so its count can be short.", "Energies are from the valence-band top, and states are counted down to −12 eV. A shell may have gaps between its marks, so its centre is a mean and needn't be a level. Weight in a distant band can pull a mark far out, and the centre too.", "The shares of the highest filled and the lowest empty state are means over any states that are degenerate with them. Those within 0.3 eV can differ, since a flatter band nearby can outweigh that state.", "The rest of the states lies in shells that aren't named, such as most elements' outer s, or in no orbital, as between the atoms."], "caution": "The crystal's structure or ground state is in some doubt; see the notes after the results.", "values": {"filled_shells": {"C 2p": {"electrons_per_atom": 2.8, "centre_eV": -5.16, "lower_mark_eV": -9.4, "upper_mark_eV": -1.5}, "H 1s": {"electrons_per_atom": 0.6, "centre_eV": -5.79, "lower_mark_eV": -9.8, "upper_mark_eV": -3.5}, "O 2p": {"electrons_per_atom": 4.7, "centre_eV": -3.72, "lower_mark_eV": -7.9, "upper_mark_eV": -1.0}, "N 2p": {"electrons_per_atom": 3.1, "centre_eV": -4.41, "lower_mark_eV": -9.4, "upper_mark_eV": -0.6}, "S 3p": {"electrons_per_atom": 2.7, "centre_eV": -4.66, "lower_mark_eV": -6.7, "upper_mark_eV": -0.7}}, "shares_within_0.3_eV_of_the_valence_band_top_percent": {"N 2p": 72, "C 2p": 10, "O 2p": 1, "the rest": 17}, "shares_within_0.3_eV_of_the_conduction_band_bottom_percent": {"N 2p": 92, "C 2p": 4, "O 2p": 1, "the rest": 3}, "shares_of_the_highest_filled_state_percent": {"N 2p": 71, "C 2p": 9, "O 2p": 1, "the rest": 17}, "shares_of_the_lowest_empty_state_percent": {"N 2p": 86, "C 2p": 8, "O 2p": 2, "the rest": 3}}, "structure": {"cell": {"a": 6.239, "b": 7.94, "c": 11.321, "alpha": 72.42, "beta": 82.5, "gamma": 84.44}, "sites": [["C", "2i", 0.0502, 0.2122, 0.1288], ["C", "2i", 0.057, 0.3167, 0.9045], ["C", "2i", 0.1286, 0.7721, 0.0873], ["C", "2i", 0.1337, 0.8767, 0.8635], ["C", "2i", 0.1469, 0.31, 0.0126], ["C", "2i", 0.1833, 0.2272, 0.4613], ["C", "2i", 0.2227, 0.7633, 0.2036], ["C", "2i", 0.224, 0.8689, 0.9711], ["C", "2i", 0.336, 0.4094, 0.0059], ["C", "2i", 0.3981, 0.6938, 0.6003], ["H", "2i", 0.0474, 0.2001, 0.5339], ["H", "2i", 0.122, 0.207, 0.2119], ["H", "2i", 0.1295, 0.3917, 0.814], ["H", "2i", 0.1432, 0.3435, 0.3849], ["H", "2i", 0.2084, 0.9534, 0.7739], ["H", "2i", 0.2383, 0.1125, 0.4286], ["H", "2i", 0.2512, 0.6635, 0.5705], ["H", "2i", 0.3672, 0.9391, 0.9646], ["H", "2i", 0.3784, 0.8176, 0.6248], ["H", "2i", 0.4493, 0.5842, 0.6778], ["H", "2i", 0.4447, 0.8609, 0.2639], ["O", "2i", 0.1498, 0.676, 0.3074], ["O", "2i", 0.3921, 0.86, 0.1824], ["O", "2i", 0.467, 0.1093, 0.6249], ["N", "2i", 0.4059, 0.41, 0.1134], ["N", "2i", 0.428, 0.4983, 0.893], ["S", "2i", 0.3996, 0.2817, 0.5294]], "relaxed_in": "r²SCAN+rVV10", "starting_structure": "a measured one from the Crystallography Open Database"}, "ground_state": {"method": "r²SCAN+rVV10", "program": "our DFT code", "energy_above_hull_meV_per_atom": 259, "magnetic_order": "none"}, "notes_on_the_results": {"notes": ["The remaining notes are on the crystal's structure and ground state.", "In our tests on crystals of molecules, so narrow a gap in r²SCAN+rVV10 was typically 25 to 40% narrower than HSE06's, which may itself be too narrow."]}, "run_times": {"this_property": ["Our DFT code, r²SCAN+rVV10 single point with density of states (54 atoms, 48 k-points, 432-point k-mesh for the density of states): 2.1 min on 16 vCPUs (AMD EPYC)."]}}